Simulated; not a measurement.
{"formula": "LiScGeS3", "space_group": "P2_1/m", "property": "one free layer's structure and bands, and the energy to peel it off the crystal", "method": {"name": "r²SCAN+rVV10, with HSE06 for the gap that is marked so", "program": "dft", "known_error": "In our tests its exfoliation energies lay within the wide scatter of measurements for three crystals and 35% under the one measurement for a fourth, the gaps of 11 monolayers were on average a fifth narrower than tunnelling spectra give on a substrate (which itself narrows them), and the ionisation energies of three dichalcogenides were within 0.15 eV of the usual values on a substrate, so that with the narrow gaps their affinities came out 0.4 to 0.6 eV too large, while wide-gap BN's ionisation energy was 1.5 eV too small. Those tests were all without HSE06."}, "notes": ["X lies along the layer's a, and Y along its b.", "The layer's values leave out spin–orbit coupling.", "The layer was relaxed with about 14 Å of vacuum between its images, keeping its symmetry, and wasn't tested for distortions or unstable vibrations. Its cell is converged to about 0.3% by its stress, with any steps made between relaxations in fixed cells.", "The space group and the ground state are the bulk crystal's, as are the sizes of the errors in the later notes, though their warnings about the method hold for the layer too.", "The remaining notes are on the crystal's structure and ground state.", "The gap in r²SCAN+rVV10 is typically 20 to 30% too narrow, by our tests."], "caution": "Some of these results are doubtful; see the notes after them.", "values": {"exfoliation_energy_meV_per_Å2": 30.1, "exfoliation_energy_meV_per_atom": 56, "layer_band_gap_eV": 1.7, "layer_gap_is_direct": false, "layer_least_direct_gap_eV": 1.84, "layer_valence_top_at": "Γ", "layer_conduction_bottom_at": "Y", "layer_band_gap_hse06_eV": 2.33, "layer_ionisation_energy_eV": 5.4, "layer_electron_affinity_eV": 3.7, "layer_magnetic_order": "none", "layer_thickness_between_outermost_nuclei_Å": 9.08, "layer_strain_when_freed_percent": {"least": -1.3, "greatest": 0.5}, "layer_spacing_in_the_crystal_Å": 10.47, "shortest_contact_between_layers_Å": 3.04}, "structure": {"free_layer": {"layer_group_in_its_standard_setting": "p2_1/m11", "cell": {"a": 3.588, "b": 6.197, "gamma": 90.0}, "columns": ["element", "x", "y", "height_Å"], "atoms": [["Li", 0.25, 0.0066, -1.596], ["Li", 0.75, 0.9934, 1.596], ["Sc", 0.25, 0.5047, -1.584], ["Sc", 0.75, 0.4953, 1.584], ["Ge", 0.75, 0.5194, -4.538], ["Ge", 0.25, 0.4806, 4.538], ["S", 0.25, 0.2895, -3.761], ["S", 0.75, 0.7487, -2.598], ["S", 0.75, 0.2576, -0.555], ["S", 0.25, 0.7424, 0.555], ["S", 0.25, 0.2513, 2.598], ["S", 0.75, 0.7105, 3.761]], "relaxed_in": "r²SCAN+rVV10"}, "bulk_crystal": {"cell": {"a": 6.168, "b": 3.635, "c": 10.685, "beta": 101.45}, "sites": [["Li", "2e", 0.0472, 0.25, 0.1538], ["Sc", "2e", 0.547, 0.25, 0.1496], ["Ge", "2e", 0.3631, 0.25, 0.5681], ["S", "2e", 0.2383, 0.25, 0.947], ["S", "2e", 0.6601, 0.25, 0.7517], ["S", "2e", 0.8373, 0.25, 0.3567]], "relaxed_in": "r²SCAN+rVV10", "starting_structure": "a calculated one from the Open Quantum Materials Database"}}, "ground_state": {"method": "r²SCAN+rVV10", "program": "dft", "energy_above_hull_meV_per_atom": 37, "magnetic_order": "none"}, "notes_on_the_results": {"notes": ["Where the edges lie is less sure than the gap, since other valleys may come close.", "In HSE06, by the DFT code, at the same positions and without spin–orbit coupling, the layer's gap is 2.33 eV, indirect by 0.13 eV. The crystal's gap in HSE06 is 1.84 eV.", "The shortest contact between the crystal's layers is Ge–Ge, which may be partly a chemical bond, unlike those in the van der Waals crystals of our tests.", "The remaining notes are on the crystal's structure and ground state.", "The crystal's relaxation moved far from the starting structure."]}, "run_times": {"this_property": ["r²SCAN+rVV10 single point, 10 runs (12 atoms): from 11 s (84 k-points) to 23 s (28 k-points, cell with vacuum) on 4 vCPUs (Intel Xeon), summing to 2.7 min.", "r²SCAN+rVV10 single point (12 atoms, 84 k-points): 6 s on 16 vCPUs (Intel Xeon).", "r²SCAN+rVV10 relaxation in a fixed cell, 4 runs (12 atoms, 28 k-points, cell with vacuum): from 8 s to 16 s (both of those: 5 steps) on 16 vCPUs (Intel Xeon), summing to 45 s.", "r²SCAN+rVV10 single point with band energies, 2 runs (12 atoms, 28 k-points, cell with vacuum): 7 s (bands at 20 k-points) and 13 s (bands at 53 k-points) on 16 vCPUs (Intel Xeon).", "HSE06 single point with band energies (12 atoms, 24 k-points, bands at 2 k-points, cell with vacuum): 17 s on 32 vCPUs (Intel Xeon).", "HSE06 single point with band energies (12 atoms, 72 k-points, bands at 5 k-points): 34 s on 16 vCPUs (Intel Xeon).", "Together these used 48 vCPU-minutes."]}}